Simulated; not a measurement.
{"formula": "V3Cr3C", "space_group": "Fd-3m", "property": "phonon-limited electrical resistivity", "method": {"name": "An attempt at harmonic phonons and their coupling to the electrons by linear response in r²SCAN, without spin–orbit coupling, and then at the Boltzmann equation, whose result our own script scales to the converged plasma energy", "program": "dft"}, "notes": ["The DFT code relaxed the crystal again in r²SCAN, where its volume is the same. Linear response gave its harmonic phonons and their coupling to the electrons, on a mesh that stands for a supercell 15 Å wide. The electrons' smearing of 0.4 eV, with which the phonons were calculated, can hide a weak charge-density wave. For the sums over the Fermi surface, the phonons and their coupling were interpolated onto a much denser mesh.", "The remaining notes are on the crystal's structure and ground state.", "r²SCAN puts the magnetic metals Cr, Fe and Co too low in energy beside many of their compounds, so one that has been made can seem unstable, most of all where that element is among its competing phases."], "caution": "Some of these results are doubtful; see the notes after them.", "values": {"resistivity_300K_microohm_cm": null}, "structure": {"origin_choice": 2, "cell": {"a": 10.861}, "sites": [["V", "48f", 0.4363, 0.125, 0.125], ["Cr", "16c", 0, 0, 0], ["Cr", "32e", 0.2083, 0.2083, 0.2083], ["C", "16d", 0.5, 0.5, 0.5]], "relaxed_in": "r²SCAN", "starting_structure": "a calculated one from the Alexandria database"}, "ground_state": {"method": "r²SCAN", "program": "dft", "energy_above_hull_meV_per_atom": 154, "magnetic_order": "none"}, "notes_on_the_results": {"notes": ["No value is given. It is a semimetal or a poor metal, with a plasma energy of 0.9 eV in r²SCAN, whose few carriers depend too much on the functional and the mesh.", "The run's numbers follow all the same. They may be far off.", "By the Boltzmann equation, phonons give a perfect crystal 90.4 μΩ cm at 300 K.", "Carriers, in r²SCAN: a plasma energy of 0.93 eV, 0.09 states per eV per atom at the Fermi level, and a root mean square speed of 0.21 × 10⁶ m/s. The density of states is averaged over much less than 0.1 eV, and a mean over that range differs from it.", "Scattering: λ = 0.04, and λ_tr = 0.04 with each collision counted by how much it turns the current. Half of λ_tr comes from phonons under 28.6 meV. The lifetime, by Drude's formula, is 62.6 fs.", "In μΩ cm, the resistivity is 1207 λ_tr over the square of the plasma energy in eV, times 0.86 for how fully 300 K excites the phonons, and times 1.96 for the rest: the current favours the states that scatter least, and the bands change within kT of the Fermi level. With only the temperature and the phonons' excitation changed, as in Ziman's formula, it rises by 0.423% per K at 300 K, and falls to 6.68 μΩ cm at 77 K, where that formula errs high. Half of the resistivity at 77 K comes from phonons under 25.6 meV.", "The mean free path, weighted by the current, is 13.1 nm. A square wire 8 nm wide along an edge of the cubic cell would have 212 μΩ cm, if its walls scatter every electron diffusely. Wires in other directions may differ: in our two tests on cubic metals, they gave up to 7% more in NiAl, and about twice as much in ReO₃.", "By Drude's formula, the resistivity is scaled from the plasma energy on the Fermi surface's mesh to the converged one. The mean free path isn't scaled, and its change with the mesh isn't given. With an eighth of the points on the mesh for the Fermi surface, the resistivity comes out 3% lower, and the wire's differs by 1%. The density of states on the mesh for the Fermi surface is 40% below the converged one, so λ is probably about as much too low. The figure that is given for the states at the Fermi level is the converged one, and not the mesh's. The phonons' own mesh wasn't refined."], "on_the_method": {"known_error": "In our tests it gave 0.35 to 1.6 times the measured resistivities of 37 compounds, and typically 0.85 times. Those runs had passed the checks that this one failed."}}, "run_times": {"this_property": ["r²SCAN single point (28 atoms, 3×3×3 k-mesh): 13 s on 4 vCPUs (Intel Xeon).", "r²SCAN single point (28 atoms, 7×7×7 k-mesh): 6 s on 16 vCPUs (AMD EPYC).", "r²SCAN relaxation (28 atoms, 5×5×5 k-mesh, 3 steps): 19 s on 16 vCPUs (Intel Xeon).", "r²SCAN DFPT electron–phonon coupling with its ground state, Boltzmann resistivity and Eliashberg equations (28 atoms, 4×4×4 k-mesh, 2×2×2 q-mesh, 12×12×12 fine k- and q-mesh): 47 min on 60 vCPUs (Intel Xeon).", "Together these used 47 vCPU-hours."]}}